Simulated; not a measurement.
{"formula": "BaAg2In2", "space_group": "I4/mmm", "property": "relaxed structure and formation energy", "method": {"name": "r²SCAN", "program": "dft", "known_error": "On alloys and other crystals with few anions or none in our tests, it missed measured formation enthalpies by 0.05 eV per atom and volumes by 1.5% on average. Its competing phases and elements may have used any of our builds. Put on one zero, their energies agreed within 0.13 meV per atom in nine of ten, but about one magnetic run in fifty ended in another state."}, "notes": ["A learned potential took the relaxation's first steps, and DFT finished it. No distortion of lower symmetry was looked for, except any that an order of spins or orbitals brings, so the crystal may be unstable against one.", "The hull is built from a list of measured and predicted phases of these elements, in the same method. Most of those were relaxed by a learned potential and then loosely by DFT, which in a few left the potential's cell as it was.", "In our tests the cohesive energies of 22 transition metals missed by 0.4 eV per atom on average, and a compound carries its elements' errors in proportion.", "The states at the Fermi level are averaged over about 0.1 eV.", "The formation energy is relative to bcc Ba, fcc Ag and tetragonal In."], "values": {"formation_energy_eV_per_atom": -0.358, "energy_above_hull_meV_per_atom": 36, "cohesive_energy_eV_per_atom": 2.87, "band_gap_eV": 0.0, "states_at_fermi_level_per_eV_per_atom": 0.44, "unenhanced_sommerfeld_coefficient_mJ_per_K2_per_mol_of_atoms": 1.03, "density_g_per_cm3": 7.08, "volume_Å3_per_atom": 27.33, "magnetic_order": "none", "dimensions_of_bonding": 3, "is_polar": false, "nearest_neighbours_Å": {"Ag–In": 2.82, "Ba–Ag": 3.66}, "neighbours": {"Ba": "8 Ag at 3.66 Å and 10 In (2 at 3.81 and 8 at 3.88 Å)", "Ag": "4 In at 2.82 Å, 4 Ag at 3.61 Å and 4 Ba at 3.66 Å", "In": "4 Ag at 2.82 Å, 1 In at 2.86 Å and 5 Ba (1 at 3.81 and 4 at 3.88 Å)"}, "lowest_mixture_of_other_formulas": [{"formula": "BaIn2", "space_group": "Imma", "share_of_atoms": 0.6, "formation_energy_eV_per_atom": -0.655, "structure_is_from": "the Materials Project"}, {"formula": "Ag", "share_of_atoms": 0.4}], "energy_above_that_mixture_meV_per_atom": 36}, "structure": {"cell": {"a": 5.107, "c": 10.478}, "sites": [["Ba", "2a", 0, 0, 0], ["Ag", "4d", 0, 0.5, 0.25], ["In", "4e", 0, 0, 0.3636]], "relaxed_in": "r²SCAN", "before_relaxation": {"source": "a calculated one from the Alexandria database", "space_group": "I4/mmm", "cell": {"a": 5.145, "c": 10.633}, "sites": [["Ba", "2a", 0, 0, 0], ["Ag", "4d", 0, 0.5, 0.25], ["In", "4e", 0, 0, 0.3646]]}}, "notes_on_the_results": {"notes": ["Another structure of this formula, one built by analogy with a form of BaAu₂In₂, in space group Pnma, lies 6 meV per atom below the crystal. That structure has a formation energy of −0.363 eV per atom and 26.8 Å³ per atom, and is listed with 20 atoms in its primitive cell. On its own mesh of k-points, that structure's gap is zero in r²SCAN.", "No lower state came from starting with parallel spins."]}, "run_times": {"relaxation_and_ground_state": ["The learned potential PET-MAD, first guess at the structure, which DFT may not use (5 atoms): 9 s on 4 vCPUs (AMD EPYC).", "r²SCAN single point, 5 runs (5 atoms): from 3 s (245 k-points, light settings) to 8 s (75 k-points, spin-polarised) on 4 vCPUs, summing to 27 s.", "r²SCAN relaxation (5 atoms, 288 k-points, 7 steps): 26 s on 4 vCPUs (Intel Xeon).", "r²SCAN single point with band energies (5 atoms, 400 k-points, bands at 153 k-points): 11 s on 4 vCPUs (AMD EPYC).", "Together these used 4.9 vCPU-minutes."]}}